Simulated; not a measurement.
{"formula": "LaNiAu2", "space_group": "Cmcm", "property": "relaxed structure and formation energy", "method": {"name": "r²SCAN", "program": "our DFT code", "known_error": "On alloys and other crystals with few anions or none in our tests, it missed measured formation enthalpies by 0.05 eV per atom and volumes by 1.5% on average. Its competing phases and elements may have used any of our builds. Put on one zero, their energies agreed within 0.13 meV per atom in nine of ten, but about one magnetic run in fifty ended in another state."}, "notes": ["A learned potential took the relaxation's first steps, and DFT finished it. No distortion of lower symmetry was looked for, except any that an order of spins or orbitals brings, so the crystal may be unstable against one.", "The values with spin–orbit coupling rest on a further run, with no atom moved. All the others leave it out. In our tests on six compounds, our DFT code and VASP differed by 0.01 eV per atom on average in the coupling's effect on the formation energy.", "The hull is built from a list of measured and predicted phases of these elements, in the same method. Most of those were relaxed by a learned potential and then loosely by DFT, which in a few left the potential's cell as it was.", "In our tests the cohesive energies of 22 transition metals missed by 0.4 eV per atom on average, and a compound carries its elements' errors in proportion.", "The states at the Fermi level are averaged over about 0.1 eV.", "The formation energy is relative to double hcp La, ferromagnetic fcc Ni and fcc Au.", "Our list of phases has no other structure of this formula, so none was compared."], "values": {"formation_energy_eV_per_atom": -0.618, "energy_above_hull_meV_per_atom": 45, "cohesive_energy_eV_per_atom": 4.48, "band_gap_eV": 0.0, "states_at_fermi_level_per_eV_per_atom": 0.51, "unenhanced_sommerfeld_coefficient_mJ_per_K2_per_mol_of_atoms": 1.21, "density_g_per_cm3": 12.46, "volume_Å3_per_atom": 19.7, "magnetic_order": "none", "formation_energy_with_spin_orbit_eV_per_atom": -0.635, "band_gap_with_spin_orbit_eV": 0.0, "states_at_fermi_level_with_spin_orbit_per_eV_per_atom": 0.54, "dimensions_of_bonding": 3, "is_polar": false, "nearest_neighbours_Å": {"Ni–Au": 2.66, "La–Ni": 2.82}, "neighbours": {"La": "3 Ni (1 at 2.82 and 2 at 3.00 Å), 10 Au (2 at 3.22, 4 at 3.23 and 4 at 3.31 Å) and 2 La at 3.97 Å", "Ni": "6 Au (2 at 2.66 and 4 at 2.67 Å) and 3 La (1 at 2.82 and 2 at 3.00 Å)", "Au": "3 Ni (1 at 2.66 and 2 at 2.67 Å), 4 Au (1 at 2.92, 1 at 3.02 and 2 at 3.07 Å) and 5 La (1 at 3.22, 2 at 3.23 and 2 at 3.31 Å)"}, "lowest_mixture_of_other_formulas": [{"formula": "LaAu2", "space_group": "P6/mmm", "share_of_atoms": 0.75, "formation_energy_eV_per_atom": -0.885, "structure_is_by_analogy": true}, {"formula": "Ni", "share_of_atoms": 0.25}], "energy_above_that_mixture_meV_per_atom": 45}, "structure": {"cell": {"a": 4.227, "b": 9.902, "c": 7.532}, "sites": [["La", "4c", 0, 0.064, 0.25], ["Ni", "4c", 0, 0.7791, 0.25], ["Au", "8f", 0, 0.3537, 0.0563]], "relaxed_in": "r²SCAN", "before_relaxation": {"source": "a calculated one, made by putting other elements into a structure from the Materials Project or the Crystallography Open Database and relaxing it with the learned potential PET-OMat", "space_group": "Cmcm", "cell": {"a": 4.26, "b": 9.919, "c": 7.576}, "sites": [["La", "4c", 0, 0.0647, 0.25], ["Ni", "4c", 0, 0.7768, 0.25], ["Au", "8f", 0, 0.3552, 0.0562]]}}, "notes_on_the_results": {"notes": ["No lower state came from starting with parallel or opposed spins."]}, "run_times": {"relaxation_and_ground_state": ["The learned potential PET-OMat, first guess at the structure, which DFT may not use (8 atoms): 10 s on 4 vCPUs (AMD EPYC).", "Our DFT code, r²SCAN single point, 8 runs (8 atoms): from 11 s (240 k-points, light settings) to 31 s (240 k-points, spin-polarised, light settings) on 4 vCPUs (AMD EPYC), summing to 2.6 min.", "Our DFT code, r²SCAN single point, 4 runs (16 atoms, spin-polarised, light settings): from 13 s (120 k-points) to 25 s (150 k-points) on 16 vCPUs (AMD EPYC), summing to 75 s.", "Our DFT code, r²SCAN relaxation, 2 runs (8 atoms, 4 steps): 10 s (240 k-points) and 13 s (540 k-points) on 16 vCPUs (AMD EPYC).", "Our DFT code, r²SCAN single point with band energies (8 atoms, 288 k-points, bands at 244 k-points): 15 s on 16 vCPUs (AMD EPYC).", "Our DFT code, r²SCAN single point with density of states (8 atoms, 108 k-points, 864-point k-mesh for the density of states): 19 s on 4 vCPUs (AMD EPYC).", "Our DFT code, r²SCAN+SOC single point with density of states (8 atoms, 108 k-points, 864-point k-mesh for the density of states): 23 s on 16 vCPUs (AMD EPYC).", "Together these used 49 vCPU-minutes."]}}